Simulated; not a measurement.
{"formula": "Y2IrCu3Ge4", "space_group": "P-4m2", "property": "plasma frequency and Fermi velocity", "method": {"name": "r²SCAN", "program": "The DFT code and BoltzTraP2 26.3.1", "known_error": "In our tests on 28 metals, its plasma frequencies missed the measured ones by 13% in the median and were mostly too high, most of all in the magnets Fe and FeSn, at 1.7 and 2.6 times the measured."}, "notes": ["BoltzTraP2 interpolated the bands from 1904 irreducible k-points. The sums over the Fermi surface are at 300 K, without spin–orbit coupling. The plasma frequency is Drude's, unscreened. All electrons are taken to have one mean free path λ, which isn't calculated. Correlations that make electrons heavier are left out."], "values": {"plasma_frequency_eV": 4.46, "rms_fermi_velocity_1e5_m_per_s": 6.3, "resistivity_times_mean_free_path_1e-16_ohm_m2": 16.6, "lowest_plasma_frequency_eV": 4.07, "highest_plasma_frequency_eV": 4.65, "resistivity_times_mean_free_path_along_best_axis_1e-16_ohm_m2": 15.4, "resistivity_times_mean_free_path_along_worst_axis_1e-16_ohm_m2": 19.5}, "structure": {"cell": {"a": 4.112, "c": 10.046}, "sites": [["Y", "2g", 0, 0.5, 0.2512], ["Ir", "1a", 0, 0, 0], ["Cu", "1b", 0.5, 0.5, 0], ["Cu", "2g", 0, 0.5, 0.6315], ["Ge", "1c", 0.5, 0.5, 0.5], ["Ge", "1d", 0, 0, 0.5], ["Ge", "2g", 0, 0.5, 0.8649]], "relaxed_in": "r²SCAN", "starting_structure": "a calculated one from the Alexandria database"}, "ground_state": {"method": "r²SCAN", "program": "dft", "energy_above_hull_meV_per_atom": 75, "magnetic_order": "none"}, "notes_on_the_results": {"notes": ["The plasma frequency is 4.65 eV in the ab plane and 4.07 along c, with a root mean square of 4.46. On their own k-mesh, these sums have 0.33 states per eV and atom at the Fermi level.", "The resistivity times λ is 15.4 × 10⁻¹⁶ Ω m² in the ab plane and 19.5 along c, with a harmonic mean of 16.6."]}, "run_times": {"this_property": ["r²SCAN single point with band energies (10 atoms, 256 k-points, bands at 56 k-points): 21 s on 4 vCPUs (AMD EPYC).", "r²SCAN single point with band energies, 9 runs (10 atoms, 256 k-points): from 11 s (bands at 135 k-points) to 56 s (bands at 320 k-points) on 16 vCPUs, summing to 4.7 min.", "BoltzTraP2, band interpolation and Boltzmann transport, 5 runs (10 atoms, 5 bands): from 4 s (56 irreducible k-points) to 29 s (1,904 irreducible k-points) on 4 vCPUs (AMD EPYC), summing to 53 s.", "Together these used 80 vCPU-minutes."]}}